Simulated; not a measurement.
{"material": "LaGa₀.₂₅Sc₀.₇₅O₃/BaTiO₃ on LaGa₀.₂₅Sc₀.₇₅O₃(001)", "family": "junctions of perovskite oxides", "design": {"substrate": "LaGa0.25Sc0.75O3", "face": "001", "first": "LaGa0.25Sc0.75O3", "second": "BaTiO3"}, "junction": "LaGa₀.₂₅Sc₀.₇₅O₃/BaTiO₃ on LaGa₀.₂₅Sc₀.₇₅O₃(001)", "structure": "perovskite", "substrate": "LaGa₀.₂₅Sc₀.₇₅O₃", "face": "(001)", "method": {"program": "dft", "version": "0.2.0 for most permittivities and relaxations of superlattices", "settings": "PAW at 520 eV. Each layer is relaxed in r²SCAN as a strained bulk crystal. Its band edges are those of a dielectric-dependent hybrid, which is PBE0 with its share of exact exchange set once to the inverse of the layer's electronic permittivity in r²SCAN. r²SCAN adds the shifts from a finer k-mesh and from spin–orbit coupling. The potentials at the atoms of an r²SCAN superlattice line up the two layers, whose middles are held while the interfaces relax, and the barriers are the mean of its two interfaces'."}, "check_against_measurements": {"summary": "The barrier for holes was compared with five measured junctions (Schafranek et al., 2011; Treske et al., 2015; Baniecki et al., 2017; Kim et al., 2019; Hoffmann et al., 2026), which are too few for a verdict. Two of the five are photoemission values that their authors think 0.3 and 0.4 eV too small, and two more junctions were left out since laboratories disagree. Its mean error was 0.58 eV in a value, more than the measured values' mean size of 0.34 eV, and 0.43 eV in a change between two junctions, which beats predicting no change (0.73 eV) only through one of the five. Two barriers calculated as 1.1 eV were measured as 0.16 and 0.30 eV, and one calculated as −0.54 eV as 0.15 eV. HSE06, which hadn't been chosen beforehand, did better on the same five, with 0.37 eV in a value and 0.16 eV in a change. The barrier for electrons did worse than predicting no change, with a mean error of 1.2 eV on six junctions, whose values were derived from valence offsets and gaps, or from tunnelling fits that their authors call underestimates (Kim et al., 2017 and 2019; Cho et al., 2021). Alloys and the gaps are unchecked.", "properties": {"barrier for holes": {"bar": "missed, with too few cases, an error in a change of 0.43 eV, against a bar of 0.35 and 0.73 for predicting no change, and an error in a value of 0.58 eV, against a bar of 0.17", "least_change_taken_as_resolved": "0.75 eV"}}, "failed": {"barrier for electrons": "an error in a change of 0.83 eV, against a bar of 0.13 and 0.27 for predicting no change"}}, "warnings": "An alloy is one small ordered cell, the interfaces are undoped, and the atoms don't vibrate. Whether a layer could be grown, or would relax its strain, separate or take another structure, is untested. Each bulk layer keeps a centre of inversion, so a ferroelectric is calculated unpolarised. The superlattice's free planes can polarise. In five junctions with a titanate, barring their moves in the plane changed the r²SCAN line-up by up to 0.05 eV. Relaxed in the DFT code's r²SCAN, eleven alloys' lattice constants lay from 0.1% below to 0.8% above the interpolated ones, so an alloy's strains can be out by that much. Two B cations in equal amounts are in rock-salt order, whose gap may be far from a random alloy's. The layers share an AO plane at one interface and a BO₂ plane at the other, and the barriers are the mean of the two. Those planes leave no charge even where the cations' valences differ, so any electron gas is left out.", "definitions": "The barrier for electrons is the second layer's conduction edge less the first's, and that for holes is the first's valence edge less the second's. Of the four methods, the last is the result, and the only one that the check against measurements speaks of. The substrate only sets the lattice in the plane. Strain is positive under tension, against a lattice that in an alloy is interpolated linearly between calculated ones.", "barriers_from_the_first_layer_into_the_second_eV": {"r²SCAN": {"electrons": -2.434, "holes": -0.054}, "HSE06": {"electrons": -2.751, "holes": -0.052}, "dielectric-dependent hybrid": {"electrons": -2.879, "holes": -0.34}, "that hybrid with spin–orbit coupling": {"electrons": -2.894, "holes": -0.337}}, "calculated_alignment": "straddling (type I)", "layers": [{"material": "LaGa₀.₂₅Sc₀.₇₅O₃", "is_an_ordered_model_of_an_alloy": true, "strains_along_the_cell_vectors_in_the_plane_percent": [0.0, 0.0], "principal_strains_in_the_plane_percent": [0.0, 0.0], "strain_along_the_growth_percent": 0.02, "mean_bonds_A": {"Ga–O": 2.016, "Sc–O": 2.092}, "mean_B_O_B_angles_degrees": {"in the plane": 151.5, "across the plane": 150.3}, "electronic_permittivity_r2scan": 4.64, "share_of_exact_exchange": 0.216, "orbitals_of_the_edges_r2scan": {"valence": {"O 2p": 0.97, "La 5p": 0.009, "La 5d": 0.012}, "conduction": {"O 2p": 0.033, "Sc 3d": 0.555, "La 5d": 0.111, "La 4f": 0.298}}, "gap_eV": {"r²SCAN": 4.628, "HSE06": 5.992, "dielectric-dependent hybrid": 6.391, "that hybrid with spin–orbit coupling": 6.39}, "structure_before_relaxing_A": {"symbols": ["O", "O", "O", "O", "O", "O", "O", "O", "O", "O", "O", "O", "Ga", "Sc", "Sc", "Sc", "La", "La", "La", "La"], "cell": [[5.677, 0.0, 0.0], [0.0, 5.677, 0.0], [0.0, 0.0, 8.028]], "positions": [[1.277325, 1.561175, -0.200712], [4.115825, 1.277325, 0.200712], [1.561175, 4.399675, -0.200712], [4.399675, 4.115825, 0.200712], [0.283833, 0.0, 2.007], [2.554667, 2.8385, 2.007], [1.277325, 1.561175, 4.214712], [4.115825, 1.277325, 3.813288], [1.561175, 4.399675, 4.214712], [4.399675, 4.115825, 3.813288], [-0.283833, 0.0, 6.021], [3.122333, 2.8385, 6.021], [0.0, 0.0, 0.0], [2.8385, 2.8385, 0.0], [0.0, 0.0, 4.014], [2.8385, 2.8385, 4.014], [2.8385, 0.0, 2.007], [0.0, 2.8385, 2.007], [2.8385, 0.0, 6.021], [0.0, 2.8385, 6.021]]}, "structure_after_relaxing_A": {"symbols": ["O", "O", "O", "O", "O", "O", "O", "O", "O", "O", "O", "O", "Ga", "Sc", "Sc", "Sc", "La", "La", "La", "La"], "cell": [[5.677, 0.0, 0.0], [0.0, 5.677, 0.0], [0.017156, -0.01549, 8.02929]], "positions": [[1.203455, 1.575474, 7.65895], [4.102308, 1.188524, 0.379659], [1.591848, 4.472986, 7.64963], [4.490702, 4.086036, 0.37034], [0.514294, 0.128542, 1.950138], [2.325962, 2.982395, 1.999599], [1.155444, 1.685163, 4.40455], [3.99611, 1.134347, 3.611837], [1.698046, 4.527163, 4.417453], [4.538712, 3.976347, 3.62474], [5.179862, -0.144032, 6.079152], [3.368194, 2.679115, 6.029691], [-0.0, 0.0, 0.0], [2.8385, 2.8385, 0.0], [0.008578, -0.007745, 4.014645], [2.847078, 2.830755, 4.014645], [2.896204, -0.204076, 1.977484], [-0.037069, 2.614824, 1.971195], [2.797953, 0.188586, 6.051806], [0.054225, 3.046686, 6.058095]]}}, {"material": "BaTiO₃", "is_an_ordered_model_of_an_alloy": false, "strains_along_the_cell_vectors_in_the_plane_percent": [0.5, 0.5], "principal_strains_in_the_plane_percent": [0.5, 0.5], "strain_along_the_growth_percent": -0.36, "mean_bonds_A": {"Ti–O": 2.001}, "mean_B_O_B_angles_degrees": {"in the plane": 180.0, "across the plane": 180.0}, "electronic_permittivity_r2scan": 6.05, "share_of_exact_exchange": 0.165, "orbitals_of_the_edges_r2scan": {"valence": {"O 2p": 1.0}, "conduction": {"Ti 3d": 1.0}}, "gap_eV": {"r²SCAN": 2.14, "HSE06": 3.189, "dielectric-dependent hybrid": 3.171, "that hybrid with spin–orbit coupling": 3.159}, "structure_before_relaxing_A": {"symbols": ["O", "O", "O", "O", "O", "O", "O", "O", "O", "O", "O", "O", "Ti", "Ti", "Ti", "Ti", "Ba", "Ba", "Ba", "Ba"], "cell": [[5.677, 0.0, 0.0], [0.0, 5.677, 0.0], [0.0, 0.0, 7.964338]], "positions": [[1.277325, 1.561175, -0.199131], [4.115825, 1.277325, 0.199131], [1.561175, 4.399675, -0.199131], [4.399675, 4.115825, 0.199131], [0.283818, 0.0, 1.991084], [2.554682, 2.8385, 1.991084], [1.277325, 1.561175, 4.1813], [4.115825, 1.277325, 3.783038], [1.561175, 4.399675, 4.1813], [4.399675, 4.115825, 3.783038], [-0.283818, 0.0, 5.973253], [3.122318, 2.8385, 5.973253], [0.0, 0.0, 0.0], [2.8385, 2.8385, 0.0], [0.0, 0.0, 3.982169], [2.8385, 2.8385, 3.982169], [2.8385, 0.0, 1.991084], [0.0, 2.8385, 1.991084], [2.8385, 0.0, 5.973253], [0.0, 2.8385, 5.973253]]}, "structure_after_relaxing_A": {"symbols": ["O", "O", "O", "O", "O", "O", "O", "O", "O", "O", "O", "O", "Ti", "Ti", "Ti", "Ti", "Ba", "Ba", "Ba", "Ba"], "cell": [[5.677, 0.0, 0.0], [0.0, 5.677, 0.0], [0.0, 0.0, 7.95945]], "positions": [[1.419278, 1.419271, 7.959427], [4.257778, 1.419229, 2.3e-05], [1.419222, 4.257771, 7.959427], [4.257722, 4.257729, 2.3e-05], [5e-06, -1e-06, 1.989863], [2.838495, 2.838499, 1.989863], [1.419278, 1.419271, 3.979749], [4.257778, 1.419229, 3.979702], [1.419222, 4.257771, 3.979749], [4.257722, 4.257729, 3.979702], [5.676995, 1e-06, 5.969588], [2.838505, 2.838501, 5.969588], [0.0, 0.0, 0.0], [2.8385, 2.8385, 0.0], [0.0, 0.0, 3.979725], [2.8385, 2.8385, 3.979725], [2.838477, 4e-06, 1.989863], [2.3e-05, 2.838504, 1.989863], [2.838523, -4e-06, 5.969588], [-2.3e-05, 2.838496, 5.969588]]}}], "superlattice": {"thicknesses_A": {"BaTiO₃": 21.9, "LaGa₀.₂₅Sc₀.₇₅O₃": 26.1}, "atoms_held": [1, 3, 6, 8, 11, 14, 17, 20, 23, 26, 29, 31, 34, 36, 39, 42, 45, 48, 51, 53, 56, 59, 63, 66, 70, 73, 76, 79, 82, 85, 89, 92, 95, 98, 102, 105, 108, 111, 115, 118], "structure_before_relaxing_A": {"symbols": ["O", "O", "O", "O", "O", "O", "O", "O", "O", "O", "O", "O", "O", "O", "O", "O", "O", "O", "O", "O", "O", "O", "O", "O", "O", "O", "O", "O", "O", "O", "O", "O", "O", "Ti", "Ti", "Ti", "Ti", "Ti", "Ti", "Ti", "Ti", "Ti", "Ti", "Ti", "Ba", "Ba", "Ba", "Ba", "Ba", "Ba", "Ba", "Ba", "Ba", "Ba", "Ba", "O", "O", "O", "O", "O", "O", "O", "O", "O", "O", "O", "O", "O", "O", "O", "O", "O", "O", "O", "O", "O", "O", "O", "O", "O", "O", "O", "O", "O", "O", "O", "O", "O", "O", "O", "O", "O", "O", "O", "Ga", "Ga", "Ga", "Sc", "Sc", "Sc", "Sc", "Sc", "Sc", "Sc", "Sc", "Sc", "Sc", "La", "La", "La", "La", "La", "La", "La", "La", "La", "La", "La", "La", "La"], "cell": [[5.677, 0.0, 0.0], [0.0, 5.677, 0.0], [0.055757, -0.050342, 47.98368]], "positions": [[1.475035, 1.368928, 47.983657], [1.419278, 1.419271, 7.959427], [1.419278, 1.419271, 15.918877], [4.257778, 1.419229, 7.959473], [4.257778, 1.419229, 15.918923], [1.474979, 4.207428, 47.983657], [1.419222, 4.257771, 7.959427], [1.419222, 4.257771, 15.918877], [4.257722, 4.257729, 7.959473], [4.257722, 4.257729, 15.918923], [5.677005, -1e-06, 1.989863], [5.677005, -1e-06, 9.949313], [5.677005, -1e-06, 17.908763], [2.838495, 2.838499, 1.989863], [2.838495, 2.838499, 9.949313], [2.838495, 2.838499, 17.908763], [1.419278, 1.419271, 3.979749], [1.419278, 1.419271, 11.939199], [1.419278, 1.419271, 19.898649], [4.257778, 1.419229, 3.979702], [4.257778, 1.419229, 11.939152], [4.257778, 1.419229, 19.898602], [1.419222, 4.257771, 3.979749], [1.419222, 4.257771, 11.939199], [1.419222, 4.257771, 19.898649], [4.257722, 4.257729, 3.979702], [4.257722, 4.257729, 11.939152], [4.257722, 4.257729, 19.898602], [5.676995, 1e-06, 5.969588], [5.676995, 1e-06, 13.929038], [2.838505, 2.838501, 5.969588], [2.838505, 2.838501, 13.929038], [2.838505, 2.838501, 21.888488], [-0.0, -0.0, -0.0], [5.677, -0.0, 7.95945], [5.677, -0.0, 15.9189], [2.8385, 2.8385, 7.95945], [2.8385, 2.8385, 15.9189], [5.677, -0.0, 3.979725], [5.677, -0.0, 11.939175], [5.677, -0.0, 19.898625], [2.8385, 2.8385, 3.979725], [2.8385, 2.8385, 11.939175], [2.8385, 2.8385, 19.898625], [2.838477, 4e-06, 1.989863], [2.838477, 4e-06, 9.949313], [2.838477, 4e-06, 17.908763], [5.677023, 2.838504, 1.989863], [5.677023, 2.838504, 9.949313], [5.677023, 2.838504, 17.908763], [2.838523, -4e-06, 5.969588], [2.838523, -4e-06, 13.929038], [5.676977, 2.838496, 5.969588], [5.676977, 2.838496, 13.929038], [5.676977, 2.838496, 21.888488], [1.190588, 1.587092, 23.52547], [1.207744, 1.571602, 31.55476], [1.2249, 1.556112, 39.58405], [4.106597, 1.184651, 24.275469], [4.123753, 1.169162, 32.304759], [4.140909, 1.153671, 40.334049], [4.102308, 1.188524, 0.379659], [1.578981, 4.484604, 23.51615], [1.596137, 4.469114, 31.54544], [1.613293, 4.453624, 39.57473], [4.494991, 4.082163, 24.26615], [4.512147, 4.066673, 32.29544], [4.529303, 4.051184, 40.32473], [4.490702, 4.086036, 0.37034], [0.518583, 0.124669, 25.845948], [0.535739, 0.109179, 33.875238], [0.552895, 0.093689, 41.904528], [2.330251, 2.978522, 25.895409], [2.347407, 2.963032, 33.924699], [2.364563, 2.947542, 41.953989], [1.159733, 1.68129, 28.30036], [1.176889, 1.6658, 36.32965], [1.194045, 1.65031, 44.35894], [4.000399, 1.130475, 27.507647], [4.017555, 1.114985, 35.536937], [4.034711, 1.099495, 43.566227], [1.702335, 4.52329, 28.313263], [1.719491, 4.5078, 36.342553], [1.736647, 4.49231, 44.371843], [4.543001, 3.972474, 27.52055], [4.560157, 3.956984, 35.54984], [4.577313, 3.941494, 43.57913], [5.166995, 5.544586, 21.945672], [5.184151, 5.529095, 29.974962], [5.201307, 5.513606, 38.004252], [5.218463, 5.498115, 46.033542], [3.372483, 2.675242, 29.925501], [3.389639, 2.659752, 37.954791], [3.406795, 2.644262, 45.984081], [5.681289, -0.003873, 23.89581], [5.698445, -0.019363, 31.9251], [5.715601, -0.034853, 39.95439], [2.842789, 2.834627, 23.89581], [2.859945, 2.819137, 31.9251], [2.877101, 2.803647, 39.95439], [2.8385, 2.8385, 0.0], [5.689867, -0.011618, 27.910455], [5.707023, -0.027108, 35.939745], [5.724179, -0.042598, 43.969035], [2.851367, 2.826882, 27.910455], [2.868523, 2.811392, 35.939745], [2.885679, 2.795902, 43.969035], [2.900493, 5.469052, 25.873294], [2.917649, 5.453561, 33.902584], [2.934805, 5.438071, 41.931874], [5.64422, 2.610952, 25.867005], [5.661376, 2.595462, 33.896295], [5.678532, 2.579972, 41.925585], [2.785086, 0.200203, 21.918326], [2.802242, 0.184713, 29.947616], [2.819398, 0.169223, 37.976906], [2.836554, 0.153733, 46.006196], [0.058514, 3.042813, 29.953905], [0.07567, 3.027323, 37.983195], [0.092826, 3.011833, 46.012485]]}, "structure_after_relaxing_A": {"symbols": ["O", "O", "O", "O", "O", "O", "O", "O", "O", "O", "O", "O", "O", "O", "O", "O", "O", "O", "O", "O", "O", "O", "O", "O", "O", "O", "O", "O", "O", "O", "O", "O", "O", "Ti", "Ti", "Ti", "Ti", "Ti", "Ti", "Ti", "Ti", "Ti", "Ti", "Ti", "Ba", "Ba", "Ba", "Ba", "Ba", "Ba", "Ba", "Ba", "Ba", "Ba", "Ba", "O", "O", "O", "O", "O", "O", "O", "O", "O", "O", "O", "O", "O", "O", "O", "O", "O", "O", "O", "O", "O", "O", "O", "O", "O", "O", "O", "O", "O", "O", "O", "O", "O", "O", "O", "O", "O", "O", "O", "Ga", "Ga", "Ga", "Sc", "Sc", "Sc", "Sc", "Sc", "Sc", "Sc", "Sc", "Sc", "Sc", "La", "La", "La", "La", "La", "La", "La", "La", "La", "La", "La", "La", "La"], "cell": [[5.677, 0.0, 0.0], [0.0, 5.677, 0.0], [0.055757, -0.050342, 47.98368]], "positions": [[1.394363, 1.37221, 47.633979], [1.419278, 1.419271, 7.959427], [1.354564, 1.392966, 15.924984], [4.257778, 1.419229, 7.959473], [4.197381, 1.446387, 15.94682], [1.461036, 4.30451, 47.627718], [1.419222, 4.257771, 7.959427], [1.357691, 4.280482, 15.917172], [4.257722, 4.257729, 7.959473], [4.19713, 4.22918, 15.942697], [5.785016, -0.010012, 1.956599], [5.677005, -1e-06, 9.949313], [5.682243, -0.016553, 17.931089], [2.747636, 2.815677, 2.0694], [2.838495, 2.838499, 9.949313], [2.758379, 2.843067, 17.912807], [1.394889, 1.364074, 4.01531], [1.419278, 1.419271, 11.939199], [1.397199, 1.349838, 20.032749], [4.296953, 1.358699, 3.952144], [4.257778, 1.419229, 11.939152], [4.208431, 1.425072, 19.835174], [1.43163, 4.216189, 4.016732], [1.419222, 4.257771, 11.939199], [1.40179, 4.313898, 20.056542], [4.231403, 4.211706, 3.955357], [4.257722, 4.257729, 11.939152], [4.180046, 4.257207, 19.89054], [5.666479, -0.01257, 5.974978], [5.676995, 1e-06, 13.929038], [2.847947, 2.822041, 5.994575], [2.838505, 2.838501, 13.929038], [2.97889, 2.708995, 21.809077], [-0.067199, 0.038433, -0.031416], [5.677, 0.0, 7.95945], [5.793267, -0.001104, 15.936452], [2.8385, 2.8385, 7.95945], [2.948057, 2.841019, 15.929083], [5.693556, 0.11713, 3.992857], [5.677, 0.0, 11.939175], [5.751512, 0.013958, 19.958569], [2.820563, 2.964989, 3.975694], [2.8385, 2.8385, 11.939175], [2.96701, 2.855167, 19.914064], [2.843091, 0.034741, 2.003889], [2.838477, 4e-06, 9.949313], [2.866805, 0.003576, 17.910691], [5.659208, 2.873678, 2.005844], [5.677023, 2.838504, 9.949313], [5.719506, 2.839867, 17.923665], [2.84394, 0.023615, 5.99108], [2.838523, -4e-06, 13.929038], [5.670944, 2.86084, 5.991082], [5.676977, 2.838496, 13.929038], [5.719402, 2.87518, 21.942379], [1.350029, 1.458702, 23.722234], [1.207744, 1.571602, 31.55476], [1.225203, 1.553107, 39.578925], [4.198072, 1.208867, 24.152625], [4.123753, 1.169162, 32.304759], [4.140064, 1.152491, 40.328241], [4.295322, 1.37283, 0.053064], [1.67242, 4.512466, 23.561681], [1.596137, 4.469114, 31.54544], [1.611576, 4.449967, 39.566613], [4.510783, 4.126175, 24.20533], [4.512147, 4.066673, 32.29544], [4.526595, 4.049571, 40.31926], [4.320839, 4.293695, 0.041121], [0.499723, 0.070837, 25.882776], [0.535739, 0.109179, 33.875238], [0.543969, 0.082572, 41.881101], [2.369446, 3.01317, 25.892735], [2.347407, 2.963032, 33.924699], [2.368515, 2.945011, 41.935781], [1.156404, 1.695773, 28.270236], [1.176889, 1.6658, 36.32965], [1.142444, 1.687902, 44.295164], [4.001259, 1.131265, 27.474019], [4.017555, 1.114985, 35.536937], [4.008704, 1.062848, 43.582594], [1.71113, 4.52637, 28.328031], [1.719491, 4.5078, 36.342553], [1.789586, 4.534316, 44.314543], [4.575222, 3.948464, 27.540269], [4.560157, 3.956984, 35.54984], [4.608833, 3.900007, 43.60744], [5.365861, 5.68461, 21.846508], [5.183966, 5.535925, 29.977628], [5.201307, 5.513606, 38.004252], [5.312998, 5.550394, 45.969892], [3.374738, 2.667856, 29.924168], [3.389639, 2.659752, 37.954791], [3.324656, 2.659382, 45.939104], [5.76769, -0.034476, 23.934487], [5.698445, -0.019363, 31.9251], [5.712104, -0.037733, 39.941082], [2.848881, 2.818978, 23.902492], [2.859945, 2.819137, 31.9251], [2.878072, 2.801463, 39.943594], [2.838278, 2.880729, -0.030586], [5.689122, -0.013983, 27.91366], [5.707023, -0.027108, 35.939745], [5.743526, -0.061875, 43.926945], [2.866415, 2.839739, 27.909442], [2.868523, 2.811392, 35.939745], [2.867269, 2.780849, 43.94268], [2.897462, 5.506621, 25.806825], [2.917649, 5.453561, 33.902584], [2.930864, 5.429556, 41.921302], [5.672775, 2.619705, 25.87688], [5.661376, 2.595462, 33.896295], [5.68017, 2.57049, 41.915449], [2.874101, 0.108885, 21.912], [2.802739, 0.187038, 29.947156], [2.819398, 0.169223, 37.976906], [2.878866, 0.092187, 46.000645], [0.064556, 3.045618, 29.945614], [0.07567, 3.027323, 37.983195], [0.033136, 2.923786, 45.998228]]}}, "run_times": ["r²SCAN relaxation of a strained layer in the DFT code, 4 runs (20 atoms): 24 to 59 s each on 16 vCPUs (AMD EPYC, Intel Xeon).", "r²SCAN bands and permittivity of a strained layer in the DFT code, 2 runs (20 atoms): 70 to 166 s each on 16 vCPUs (Intel Xeon).", "r²SCAN, HSE06, dielectric-dependent hybrid and spin–orbit levels of a strained layer in the DFT code, 2 runs (20 atoms): 183 to 189 s each on 16 vCPUs (AMD EPYC, Intel Xeon).", "r²SCAN relaxation of the superlattice (120 atoms): 695 s on 16 vCPUs (Intel Xeon)."]}